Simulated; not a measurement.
{"formula": "Ba3MgNb2O9", "space_group": "P-3m1", "property": "phonon spectrum", "method": {"name": "harmonic phonons by finite displacements in r²SCAN", "program": "The DFT code for the forces and phonopy 4.13 for the interpolation, with our own scripts for the force constants and sums", "known_error": "In our tests of r²SCAN on insulators without moments, the highest optical frequency at Γ, without any longitudinal shift, was typically 1.3% from the measured one (91 crystals) and the entropy at 298 K 1.2% (62), with nine in ten within about 6 and 4%, but one soft polar mode was 30% too low."}, "notes": ["The force constants are from frozen waves at 4 distinct wavevectors, on a superlattice that is at least 11 Å across.", "The LO–TO splitting is from Born charges and ε∞ found by perturbation theory with r²SCAN.", "The optical frequencies at Γ are without the shift of the longitudinal modes.", "The sums over the modes are given whether or not the crystal survives to each temperature, and leave out anharmonicity and thermal expansion.", "An instability between the calculated wavevectors could be missed, as could a weak one to a uniform strain.", "The Debye temperature is that of a Debye spectrum with the same mean frequency, and can lie far from the usual one, which rests on the sound waves.", "The dispersion's lines are in the reciprocal axes of the conventional cell, and run from Γ up to the wave that doubles the primitive cell. A point with * is interpolated, which is least sure for the lowest branches, and can make a real mode imaginary. At ζ = 0 the longitudinal modes have their shift for that direction.", "The remaining notes are on the crystal's structure and ground state.", "In a wide-gap oxide of Ti, V, Nb, Ta, Mo or W, the gap in r²SCAN is typically 0 to 15% below the measured edge of absorption, by our tests."], "structure": {"cell": {"a": 5.785, "c": 7.1}, "sites": [["Ba", "1a", 0, 0, 0], ["Ba", "2d", "1/3", "2/3", 0.3331], ["Mg", "1b", 0, 0, 0.5], ["Nb", "2d", "1/3", "2/3", 0.8212], ["O", "3e", 0.5, 0, 0], ["O", "6i", 0.1718, 0.8282, 0.6745]], "relaxed_in": "r²SCAN", "starting_structure": "a measured one from the Crystallography Open Database"}, "values": {"has_imaginary_modes": false, "highest_frequency_cm-1": 798, "optical_frequencies_at_gamma_cm-1": [99, 101, 101, 102, 112, 112, 139, 139, 141, 166, 166, 166, 171, 171, 179, 198, 198, 257, 261, 261, 266, 275, 294, 294, 315, 315, 327, 383, 383, 403, 403, 429, 434, 482, 482, 559, 559, 559, 612, 612, 783, 786], "highest_longitudinal_frequency_at_gamma_cm-1": 790, "frequencies_at_zone_boundary_cm-1": {"A": [63, 63, 79, 79, 97, 118, 119, 119, 124, 126, 126, 128, 146, 146, 164, 175, 175, 198, 198, 213, 221, 245, 294, 294, 298, 298, 321, 321, 339, 353, 353, 411, 412, 412, 430, 473, 474, 474, 560, 560, 615, 615, 700, 768, 798], "M": [83, 84, 86, 95, 95, 97, 97, 100, 118, 150, 159, 175, 177, 181, 194, 207, 208, 215, 225, 235, 249, 270, 272, 297, 298, 315, 333, 341, 345, 350, 370, 379, 389, 436, 450, 451, 464, 501, 503, 567, 612, 626, 738, 764, 772], "L": [88, 90, 92, 94, 97, 99, 99, 105, 140, 149, 153, 173, 176, 178, 197, 208, 211, 220, 222, 225, 266, 274, 275, 286, 292, 319, 323, 324, 339, 343, 371, 372, 388, 440, 443, 446, 471, 471, 540, 561, 612, 641, 713, 768, 775]}, "dispersion_cm-1": {"(ζ, 0, 0)": {"ζ = 0": [0, 0, 0, 99, 101, 101, 102, 112, 112, 139, 141, 154, 166, 166, 171, 171, 172, 179, 198, 254, 257, 261, 266, 275, 294, 294, 309, 315, 327, 383, 383, 402, 403, 429, 434, 444, 482, 523, 559, 559, 559, 612, 719, 783, 786], "ζ = 1/4*": [55, 55, 92, 94, 98, 99, 104, 108, 109, 147, 151, 157, 160, 180, 186, 187, 198, 202, 219, 238, 253, 261, 276, 278, 293, 300, 311, 320, 342, 371, 379, 395, 397, 432, 440, 452, 474, 512, 519, 562, 603, 613, 727, 775, 779], "ζ = 1/2": [83, 84, 86, 95, 95, 97, 97, 100, 118, 150, 159, 175, 177, 181, 194, 207, 208, 215, 225, 235, 249, 270, 272, 297, 298, 315, 333, 341, 345, 350, 370, 379, 389, 436, 450, 451, 464, 501, 503, 567, 612, 626, 738, 764, 772]}, "(ζ, ζ, 0)": {"ζ = 0": [0, 0, 0, 99, 101, 101, 102, 112, 112, 139, 141, 154, 166, 166, 171, 171, 172, 179, 198, 254, 257, 261, 266, 275, 294, 294, 309, 315, 327, 383, 383, 402, 403, 429, 434, 444, 482, 523, 559, 559, 559, 612, 719, 783, 786], "ζ = 1/3*": [86, 86, 88, 90, 94, 94, 100, 108, 108, 164, 171, 171, 180, 180, 186, 208, 217, 217, 235, 260, 260, 274, 274, 275, 298, 325, 325, 338, 357, 357, 364, 374, 374, 448, 450, 450, 461, 496, 496, 587, 587, 629, 745, 766, 766], "ζ = 1/2": [83, 84, 86, 95, 95, 97, 97, 100, 118, 150, 159, 175, 177, 181, 194, 207, 208, 215, 225, 235, 249, 270, 272, 297, 298, 315, 333, 341, 345, 350, 370, 379, 389, 436, 450, 451, 464, 501, 503, 567, 612, 626, 738, 764, 772]}, "(0, 0, ζ)": {"ζ = 0": [0, 0, 0, 101, 101, 102, 102, 112, 112, 139, 139, 166, 166, 166, 166, 171, 171, 179, 198, 198, 257, 261, 261, 266, 294, 294, 315, 315, 325, 383, 383, 403, 403, 422, 434, 460, 482, 482, 559, 559, 612, 612, 695, 783, 790], "ζ = 1/4*": [40, 40, 74, 92, 92, 102, 112, 116, 116, 141, 142, 142, 144, 144, 163, 175, 175, 199, 199, 204, 243, 253, 275, 275, 295, 295, 319, 319, 333, 368, 368, 409, 409, 417, 430, 468, 478, 478, 560, 560, 614, 614, 697, 774, 796], "ζ = 1/2": [63, 63, 79, 79, 97, 118, 119, 119, 124, 126, 126, 128, 146, 146, 164, 175, 175, 198, 198, 213, 221, 245, 294, 294, 298, 298, 321, 321, 339, 353, 353, 411, 412, 412, 430, 473, 474, 474, 560, 560, 615, 615, 700, 768, 798]}}, "density_of_states": {"bin_width_cm-1": 40, "percent_of_modes": [0, 2, 17, 5, 11, 8, 7, 9, 7, 5, 3, 7, 3, 1, 3, 4, 0, 1, 1, 4]}, "mean_frequency_cm-1": 311, "mean_frequency_by_element_cm-1": {"Ba": 108, "Mg": 303, "Nb": 254, "O": 392}, "debye_temperature_of_the_mean_frequency_K": 596, "widest_gap_cm-1": 53, "branch_groups": [{"branches": 42, "range_cm-1": [0, 642], "kinetic_energy_percent": {"O": 58, "Ba": 21, "Nb": 14}}, {"branches": 1, "range_cm-1": [695, 745], "kinetic_energy_percent": {"O": 90}}, {"branches": 2, "range_cm-1": [761, 798], "kinetic_energy_percent": {"O": 97}}], "zero_point_energy_meV_per_atom": 57.8, "vibrational_free_energy_meV_per_atom": {"50 K": 58, "100 K": 56, "200 K": 45, "298 K": 25, "600 K": -72, "1000 K": -257}, "vibrational_entropy_J_per_K_mol_atoms": {"50 K": 1.6, "100 K": 6.0, "200 K": 15.2, "298 K": 22.6, "600 K": 38.0, "1000 K": 50.3}, "isochoric_heat_capacity_J_per_K_mol_atoms": {"50 K": 3.7, "100 K": 9.5, "200 K": 16.8, "298 K": 20.2, "600 K": 23.5, "1000 K": 24.4}, "isochoric_specific_heat_at_298_K_J_per_g_K": 0.395, "mean_on_site_force_constant_N_per_m": {"Ba": 113, "Mg": 140, "Nb": 472, "O": 176}, "rms_displacement_along_one_axis_at_298_K_Å": {"Ba": 0.076, "Mg": 0.071, "Nb": 0.056, "O": 0.083}, "rms_displacement_along_one_axis_at_0_K_Å": {"Ba": 0.035, "Mg": 0.05, "Nb": 0.031, "O": 0.058}, "rms_displacement_by_axis_at_298_K_Å": {"Ba": {"c": 0.076, "perpendicular to c": 0.077}, "Mg": {"c": 0.072, "perpendicular to c": 0.071}, "Nb": {"c": 0.054, "perpendicular to c": 0.057}, "O": {"c": 0.083, "perpendicular to c": 0.083}}}, "measured": ["The measured highest Raman-active phonon that isn't an LO mode is 789 cm⁻¹, by Raman spectroscopy, on a polycrystal (from a paper on the web site osti.gov).", "A measured frequency includes anharmonicity, which a harmonic one leaves out, and a mode that the measurement doesn't see can lie higher."], "ground_state": {"method": "r²SCAN", "program": "dft", "energy_above_hull_meV_per_atom": 0, "magnetic_order": "none"}, "notes_on_the_results": {"notes": ["The zone's boundary is listed only where a wave doubles the cell. The softest mode there has 67% of its kinetic energy on Ba and 24% on Nb, and moves the atoms mostly perpendicular to c. Ba moves furthest."]}, "run_times": {"this_property": ["r²SCAN single point (15 atoms, 144 k-points): 14 s on 4 vCPUs (AMD EPYC).", "r²SCAN single point, 52 runs: from 10 s (15 atoms, 144 k-points) to 30 s (30 atoms, 72 k-points) on 16 vCPUs (AMD EPYC), summing to 18 min.", "r²SCAN DFPT permittivity and Born charges with their ground state (15 atoms, 4×4×4 k-mesh, further k-points of its own for the field's response): 16 s on 16 vCPUs (AMD EPYC).", "phonopy, phonon spectrum and thermal properties from given force constants (15 atoms): 3 s on 4 vCPUs (AMD EPYC).", "phonopy, phonon density of states from given force constants (15 atoms): 3 s on 4 vCPUs (AMD EPYC).", "phonopy, phonon dispersion from given force constants (15 atoms): 1 s on 4 vCPUs (AMD EPYC).", "Together these used 5.0 vCPU-hours."]}}